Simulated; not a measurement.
{"formula": "BiRhSbO6", "space_group": "P-31c", "property": "magnetic ordering temperature, exchange couplings and magnons", "method": {"name": "r²SCAN linear response, with a classical Monte Carlo", "program": "The DFT code and UppASD 6.0.2"}, "notes": ["These values belong to the calculated collinear order, which may well not be the real one, and another order would have others.", "The spins are turned slightly, with all the electrons free to relax, and the energy is mapped on E = −Σ J e·e over pairs of unit vectors, so a positive J favours parallel spins.", "The Curie–Weiss temperature is much rougher than an ordering temperature, and can have the wrong sign where couplings compete.", "A coupling's neighbours are the number of such pairs that an atom of its first site has, on average.", "The values leave out spin–orbit coupling.", "The remaining notes are on the crystal's structure and ground state.", "Without a U, r²SCAN can turn an insulating oxide or halide with moments into a metal.", "The magnetic orders were compared without spin–orbit coupling, which is strong on Rh, and can change which is lowest.", "r²SCAN can give a metal moments that are too large, or that the real one lacks, and can choose the wrong order."], "caution": "Some of these results are doubtful; see the notes after them.", "values": {"curie_temperature_K": 82, "mean_field_temperature_K": 108, "curie_weiss_temperature_K": 108, "model_keeps_the_order": true, "magnon_bandwidth_meV": 83, "mean_spins_with_what_they_induce_μB": {"Rh": 0.94}, "chief_couplings": [{"pair": "Rh–Rh", "distance_Å": 5.25, "neighbours": 6, "J_meV": 2.77}, {"pair": "Rh–Rh", "distance_Å": 5.79, "neighbours": 6, "J_meV": 1.72}, {"pair": "Rh–Rh", "distance_Å": 7.81, "neighbours": 6, "J_meV": 1.41}, {"pair": "Rh–Rh", "distance_Å": 9.41, "neighbours": 12, "J_meV": -0.46}, {"pair": "Rh–Rh", "distance_Å": 9.86, "neighbours": 2, "J_meV": -0.41}, {"pair": "Rh–Rh", "distance_Å": 11.17, "neighbours": 12, "J_meV": -0.21}, {"pair": "Rh–Rh", "distance_Å": 11.98, "neighbours": 6, "J_meV": 0.18}, {"pair": "Rh–Rh", "distance_Å": 11.98, "neighbours": 6, "J_meV": -0.13}]}, "structure": {"cell": {"a": 5.246, "c": 9.858}, "sites": [["Bi", "2b", 0, 0, 0], ["Rh", "2c", "1/3", "2/3", 0.25], ["Sb", "2d", "2/3", "1/3", 0.25], ["O", "12i", 0.0007, 0.366, 0.1395]], "relaxed_in": "r²SCAN", "starting_structure": "a calculated one from the Alexandria database"}, "ground_state": {"method": "r²SCAN", "program": "dft", "energy_above_hull_meV_per_atom": 70, "magnetic_order": "ferromagnetic"}, "notes_on_the_results": {"notes": ["An oxide or a halide without a gap is often a false metal, whose couplings can be far from the real crystal's.", "In this calculation it is a metal.", "All of one atom's couplings add up to: Rh +28.0 meV. The model fades them out between 12 and 24 Å, and each sum is of the faded ones, though the chief couplings are given whole.", "In the model this order is stable against every small turn, so no spiral, canting or other order lies lower.", "Moments this small change their size as they turn, which the model leaves out, so the temperatures may be wrong by a factor of two or more.", "The magnons are from linear spin-wave theory without anisotropy, and the stiffness D of ħω = Dq² is 257 meV Å², the geometric mean of three principal values that run from 190 to 300. That is an exchange stiffness A of 0.82 pJ/m. But the long waves depend too much on distant couplings for that to be given as a value. The higher magnons would be broadened by the electrons' spin flips. The model holds these small moments at a fixed size, so its magnons may be far off.", "The response is on a k-mesh of 500 points, with a smearing of 0.1 eV.", "A metal's distant couplings converge slowly. In our test on 142 metals of up to 16 atoms, by the force theorem, a k-mesh 1.5 times as fine, with the couplings faded out by 36 Å, changed the mean-field temperature by a median 1%. It changed those stiffnesses and magnon speeds that we would give as values by a median 3%, and one in ten by over 14%, and it reversed the order's stability against small turns in 9 of the metals."]}, "run_times": {"this_property": ["r²SCAN single point (18 atoms, 75 k-points, spin-polarised, light settings): 15 s on 4 vCPUs (AMD EPYC).", "r²SCAN single point with exchange couplings (18 atoms, 500 k-points, spin-polarised): 5.7 min on 8 vCPUs (Intel Xeon).", "UppASD, classical Heisenberg Monte Carlo temperature scan with the model's ground state and spin waves (2 spins and 466 couplings per cell, supercells of some thousands of spins): 2.7 min on 2 vCPUs (AMD EPYC).", "Together these used 52 vCPU-minutes."]}}